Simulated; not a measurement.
{"material": "amorphous SiO₂/largely crystalline HfO₂ with an oxide layer of P, at 10.9×10¹⁴ cations/cm²", "family": "thinner and thicker dipole layers between amorphous silica and largely crystalline hafnia", "design": {"dopant": "P", "codopant": null, "share": 50, "cations": 12}, "added_cations_1e14_per_cm2": {"P": 10.88}, "method": "Learned potentials made this structure. NEP89 quenched the two films, and PET-MAD relaxed them, and then, with every mass set to 25 u, melted the middle of the stack at 5000 K, held it at 3200 K for 4.5 ps, cooled it to 1400 K in 9 ps and then to 100 K, and relaxed it. r²SCAN at 500 eV (PAW, Γ point, dipole correction) then relaxed it for up to 12 steps, towards 0.12 eV/Å. Atoms tagged 0 stayed where the potentials put them, and those tagged 2 moved as one body. The undoped stacks' and crystalline oxides' values were calculated beforehand in the DFT code, with the same PAW files. A threshold shift is the vacuum step of a blank, which is the same stack with a layer of HfO₂, less this stack's. In trials with P alone, at eight cations a cell, no chain of bonds joined the silica to the hafnia in 3 of 16 cells. The shift of such a cell is that of two separate faces with the oxide between them, and not of a bonded gate stack. The blank's layer has as many cations as this one. What HSE06 adds to the blank is taken from a blank with eight. No cell was tested for whether bonds still join the silica to the hafnia.", "check_against_measurements": "At this dose the method failed its check. With La, Al and Y, mean shifts from the blank were 0.37 V off, where predicting no shift gives 0.29, though the three came out in the measured order. From the stack with no layer, which wasn't the check's zero, they were 0.20 V off. The measured values were interpolated or scaled from other doses, and the other elements and quantities are unchecked at this one. No measured shift was compared for P.", "limits": "There is no silicon channel, gate metal or fixed charge, and the layer was put at the interface by hand. The potentials have no explicit long-range electrostatics. PET-MAD's energies favour large dipoles more than r²SCAN's do, so it probably exaggerates differences between layers. The slab's free faces can set its gap. The melt's height is fixed by an assumed volume for each oxide, which the added thickness mostly repeats.", "note": "This is one small glass. Its step scatters from glass to glass by 0.6 to 1.2 V, depending on the layer, so only the mean of many is a prediction. A state's shares are as the DFT code divides it among the atoms, and another division would give other shares.", "zero_of_the_shifts": "The blank only adds HfO₂ to HfO₂, which should shift nothing, yet its vacuum step lies 0.41 ± 0.05 V from that of the stack with no layer, for an unknown cause. So the zero of these shifts is unsure by about that much, and those from the blank were mostly more negative than the measured ones.", "threshold_shift_of_all_cells_V": {"mean": -1.039, "standard_error": 0.156, "cells": 119, "mean_from_the_stack_with_no_layer": -0.634}, "r2SCAN": {"vacuum_step_hafnia_less_silica_eV": -0.077, "slab_gap_eV": 3.582, "highest_filled_state_shares": {"Si": 0.0, "O": 0.94, "Hf": 0.02, "P": 0.04}, "lowest_empty_state_shares": {"Si": 0.32, "O": 0.67, "Hf": 0.0, "P": 0.01}, "threshold_shift_V": -1.776, "largest_force_left_eV_per_angstrom": 0.082, "dopants": {"P": {"effective_coordination_number": 3.84, "oxygen_bond_angstrom": 1.536, "share_of_its_oxygens_on_Si": 0.16, "share_of_its_oxygens_on_Hf": 0.68}}, "Si_O_Si_bridges": 44, "oxygens_on_one_Si": 8, "O_O_bonds": 0}, "structure_from_the_learned_potentials": {"cell_angstrom": [10.5, 10.5, 32.0], "elements": "Si O O O O O O Si O Si O O Si O Si Si O O O O O O O Si O Si Si Si O Si O O Si O Si O O O Si Si O O O O O O Si Si O O O O O O Si Si O O O O O Si Si O O O O Si O Si O Si Hf O O Hf O O Hf Hf Hf O O Hf O O Hf O O O O O O Hf Hf O O Hf O O O O O O O O Hf O O Hf O O Hf Hf O O Hf O O O O O O Hf O Hf O O O Hf O O O Hf Hf Hf Hf O O O O O Hf Hf O O O O O O O O P O P O O O O P O O O O P O O O P O O P O O P O O P P O P O P P O O", "tags": "111010101010111010011001010101100011111010010110000111001101001101000001211112221112221121212212111211121112221221221211222121111212212121212222111111111111111111111111111111111111111111", "positions_angstrom": [[5.877, 3.825, 12.56], [1.903, 8.975, 11.948], [1.728, 7.098, 15.007], [4.388, 4.452, 6.037], [1.373, 6.371, 11.191], [7.135, 4.186, 5.97], [1.412, 1.034, 11.691], [8.097, 5.47, 6.346], [9.262, 0.75, 13.817], [2.338, 1.19, 5.782], [6.032, 1.268, 9.786], [5.652, 2.505, 7.415], [6.011, 7.57, 9.617], [7.066, 6.356, 9.896], [8.701, 3.7, 11.418], [0.326, 8.301, 8.407], [6.973, 10.119, 13.542], [5.387, 7.601, 8.015], [7.51, 8.94, 6.948], [4.73, 9.547, 14.921], [3.346, 6.797, 12.987], [2.685, 3.723, 7.75], [7.8, 0.941, 7.539], [0.747, 2.325, 10.987], [9.202, 10.196, 5.393], [4.631, 1.609, 10.594], [0.176, 9.542, 5.724], [0.826, 5.067, 11.974], [9.549, 5.746, 5.645], [2.533, 10.462, 12.144], [9.719, 4.92, 11.811], [5.148, 8.707, 5.753], [6.307, 1.23, 8.186], [0.181, 9.492, 7.338], [1.009, 7.94, 11.087], [5.022, 2.798, 11.607], [9.347, 8.588, 9.105], [4.785, 7.428, 10.7], [7.377, 5.04, 9.044], [5.132, 10.328, 6.009], [7.475, 3.55, 12.429], [1.743, 5.409, 5.809], [5.978, 4.854, 8.251], [1.49, 3.681, 11.484], [0.517, 6.892, 7.616], [3.505, 2.02, 9.506], [4.826, 6.813, 12.231], [0.481, 6.482, 6.042], [0.49, 7.967, 5.257], [2.345, 2.781, 5.324], [3.814, 0.568, 5.464], [7.068, 8.727, 10.226], [1.399, 8.409, 9.576], [9.665, 2.389, 11.343], [2.765, 4.144, 6.179], [6.256, 7.944, 6.684], [7.972, 3.881, 9.974], [5.681, 7.862, 13.119], [8.501, 5.274, 7.921], [3.957, 0.338, 11.422], [6.557, 0.323, 5.347], [7.849, 10.387, 6.277], [6.048, 8.914, 14.267], [9.892, 7.977, 11.395], [1.267, 0.123, 5.152], [0.921, 2.324, 9.383], [5.297, 0.058, 7.635], [2.272, 2.344, 8.495], [1.971, 1.234, 7.365], [5.749, 4.013, 6.861], [7.004, 6.656, 6.066], [8.684, 8.754, 10.561], [9.995, 2.175, 26.413], [4.506, 0.632, 23.439], [8.005, 1.416, 15.933], [2.105, 7.351, 21.184], [6.487, 1.824, 21.34], [3.598, 3.924, 26.839], [2.155, 7.423, 25.318], [4.746, 5.672, 26.406], [1.332, 0.194, 17.691], [7.493, 0.125, 23.042], [2.806, 0.124, 16.224], [9.994, 5.674, 26.421], [5.995, 5.673, 24.821], [6.037, 0.422, 26.787], [0.32, 2.408, 22.771], [4.524, 4.031, 23.419], [8.846, 7.426, 26.848], [4.062, 8.211, 17.174], [8.849, 0.431, 26.847], [2.078, 1.063, 22.817], [8.847, 3.923, 26.843], [4.744, 9.17, 26.411], [1.57, 0.035, 21.108], [0.745, 9.168, 24.836], [7.984, 10.307, 20.684], [4.267, 3.435, 15.51], [0.197, 6.2, 20.957], [0.788, 3.926, 26.786], [5.099, 7.312, 22.794], [2.388, 6.306, 17.64], [1.992, 3.573, 23.218], [3.273, 9.171, 25.024], [1.629, 7.052, 23.11], [10.331, 0.266, 22.305], [0.598, 6.579, 16.813], [8.525, 2.176, 25.024], [0.789, 0.424, 26.786], [7.411, 7.425, 25.314], [8.451, 5.356, 20.269], [3.597, 7.422, 26.838], [9.996, 9.174, 26.423], [5.642, 5.409, 22.78], [8.524, 9.177, 25.037], [3.269, 5.673, 25.022], [9.252, 9.155, 21.776], [0.752, 2.173, 24.83], [9.892, 4.136, 22.995], [7.296, 4.318, 22.639], [0.743, 5.677, 24.834], [3.276, 2.172, 25.029], [6.038, 3.929, 26.786], [7.558, 3.56, 20.705], [3.598, 0.421, 26.842], [4.655, 9.262, 22.916], [0.876, 2.341, 20.7], [3.725, 2.982, 20.884], [8.943, 7.523, 23.004], [7.412, 0.426, 25.32], [0.613, 8.757, 20.922], [8.523, 5.676, 25.033], [6.037, 7.419, 26.782], [10.285, 6.032, 23.043], [7.408, 3.926, 25.314], [3.711, 2.343, 22.855], [4.744, 2.173, 26.418], [8.251, 6.378, 13.959], [5.998, 2.179, 24.836], [2.953, 9.121, 21.869], [0.788, 7.425, 26.796], [5.998, 9.169, 24.829], [2.16, 3.922, 25.313], [2.161, 0.422, 25.315], [8.648, 10.066, 11.688], [7.111, 8.243, 15.308], [4.566, 2.424, 17.365], [8.846, 7.797, 20.202], [3.085, 5.462, 20.894], [2.728, 10.473, 13.761], [5.702, 9.932, 21.382], [5.506, 4.538, 16.812], [9.465, 6.442, 19.942], [10.266, 0.686, 19.34], [0.943, 3.122, 16.132], [9.076, 8.788, 13.863], [5.45, 5.343, 12.111], [0.533, 4.572, 16.39], [3.017, 7.858, 19.463], [6.904, 0.377, 21.618], [1.478, 8.524, 17.557], [9.084, 2.217, 21.294], [9.26, 3.067, 19.122], [1.08, 2.257, 17.37], [8.454, 7.543, 14.807], [1.415, 5.243, 13.483], [6.455, 3.34, 18.915], [10.053, 6.34, 18.537], [8.488, 10.064, 13.223], [4.105, 4.366, 18.844], [4.411, 1.481, 14.797], [9.991, 2.068, 19.976], [2.21, 3.025, 15.311], [10.245, 2.513, 15.236], [5.288, 3.609, 18.003], [2.366, 0.251, 19.301], [9.427, 7.492, 15.959], [2.523, 6.129, 14.167], [4.028, 4.39, 20.4], [3.489, 5.288, 14.937], [9.367, 1.185, 15.486], [5.539, 3.651, 14.08], [2.905, 7.758, 17.938], [3.661, 0.204, 14.994], [5.483, 4.776, 20.816], [10.271, 0.168, 16.146]]}, "structure_after_r2SCAN": {"cell_angstrom": [10.5, 10.5, 32.0], "elements": "Si O O O O O O Si O Si O O Si O Si Si O O O O O O O Si O Si Si Si O Si O O Si O Si O O O Si Si O O O O O O Si Si O O O O O O Si Si O O O O O Si Si O O O O Si O Si O Si Hf O O Hf O O Hf Hf Hf O O Hf O O Hf O O O O O O Hf Hf O O Hf O O O O O O O O Hf O O Hf O O Hf Hf O O Hf O O O O O O Hf O Hf O O O Hf O O O Hf Hf Hf Hf O O O O O Hf Hf O O O O O O O O P O P O O O O P O O O O P O O O P O O P O O P O O P P O P O P P O O", "tags": "111010101010111010011001010101100011111010010110000111001101001101000001211112221112221121212212111211121112221221221211222121111212212121212222111111111111111111111111111111111111111111", "positions_angstrom": [[5.858, 3.821, 12.544], [1.919, 8.952, 11.935], [1.67, 7.086, 14.934], [4.388, 4.452, 6.037], [1.34, 6.349, 11.154], [7.135, 4.186, 5.97], [1.377, 0.99, 11.602], [8.097, 5.47, 6.346], [9.213, 0.722, 13.776], [2.338, 1.19, 5.782], [6.022, 1.259, 9.78], [5.652, 2.505, 7.415], [6.0, 7.559, 9.615], [7.068, 6.352, 9.892], [8.684, 3.678, 11.408], [0.326, 8.301, 8.407], [6.91, 10.11, 13.515], [5.387, 7.601, 8.015], [7.51, 8.94, 6.948], [4.644, 9.546, 14.848], [3.306, 6.764, 12.939], [2.685, 3.723, 7.75], [7.8, 0.941, 7.539], [0.717, 2.306, 10.949], [9.202, 10.196, 5.393], [4.619, 1.598, 10.591], [0.176, 9.542, 5.724], [0.814, 5.04, 11.948], [9.549, 5.746, 5.645], [2.508, 10.456, 12.117], [9.707, 4.892, 11.794], [5.148, 8.707, 5.753], [6.307, 1.23, 8.186], [0.181, 9.492, 7.338], [1.008, 7.928, 11.081], [4.999, 2.799, 11.587], [9.34, 8.579, 9.093], [4.759, 7.393, 10.663], [7.378, 5.037, 9.047], [5.132, 10.328, 6.009], [7.45, 3.524, 12.401], [1.743, 5.409, 5.809], [5.978, 4.854, 8.251], [1.473, 3.653, 11.448], [0.517, 6.892, 7.616], [3.499, 2.012, 9.496], [4.786, 6.794, 12.201], [0.481, 6.482, 6.042], [0.49, 7.967, 5.257], [2.345, 2.781, 5.324], [3.814, 0.568, 5.464], [7.058, 8.714, 10.199], [1.399, 8.411, 9.569], [9.64, 2.365, 11.306], [2.765, 4.144, 6.179], [6.256, 7.944, 6.684], [7.967, 3.867, 9.956], [5.618, 7.877, 13.06], [8.501, 5.274, 7.921], [3.939, 0.328, 11.404], [6.557, 0.323, 5.347], [7.849, 10.387, 6.277], [5.97, 8.909, 14.229], [9.892, 7.984, 11.38], [1.267, 0.123, 5.152], [0.9, 2.337, 9.343], [5.297, 0.058, 7.635], [2.272, 2.344, 8.495], [1.971, 1.234, 7.365], [5.749, 4.013, 6.861], [7.004, 6.656, 6.066], [8.673, 8.743, 10.551], [10.082, 2.129, 26.37], [4.589, 0.578, 23.418], [7.977, 1.503, 15.86], [2.155, 7.316, 21.143], [6.549, 1.777, 21.317], [3.684, 3.878, 26.796], [2.241, 7.377, 25.275], [4.832, 5.626, 26.363], [1.253, 0.153, 17.682], [7.58, 0.054, 22.982], [2.734, 0.121, 16.186], [10.08, 5.628, 26.378], [6.082, 5.627, 24.778], [6.124, 0.376, 26.744], [0.408, 2.363, 22.739], [4.608, 3.993, 23.386], [8.932, 7.38, 26.805], [3.98, 8.184, 17.056], [8.935, 0.385, 26.805], [2.173, 1.022, 22.764], [8.933, 3.877, 26.8], [4.83, 9.124, 26.368], [1.652, -0.014, 21.083], [0.831, 9.122, 24.793], [8.051, 10.283, 20.628], [4.263, 3.438, 15.502], [0.24, 6.16, 20.906], [0.875, 3.88, 26.743], [5.239, 7.289, 22.77], [2.332, 6.267, 17.532], [2.085, 3.52, 23.173], [3.359, 9.125, 24.981], [1.697, 6.993, 23.053], [10.406, 0.23, 22.266], [0.517, 6.534, 16.771], [8.611, 2.13, 24.981], [0.875, 0.379, 26.743], [7.497, 7.379, 25.271], [8.475, 5.335, 20.262], [3.683, 7.377, 26.795], [10.082, 9.128, 26.38], [5.72, 5.374, 22.751], [8.61, 9.131, 24.994], [3.356, 5.627, 24.98], [9.303, 9.13, 21.758], [0.838, 2.128, 24.787], [9.982, 4.088, 22.955], [7.375, 4.283, 22.602], [0.83, 5.632, 24.791], [3.362, 2.126, 24.986], [6.124, 3.884, 26.743], [7.609, 3.52, 20.684], [3.684, 0.375, 26.799], [4.729, 9.217, 22.893], [0.938, 2.266, 20.648], [3.784, 2.946, 20.851], [9.019, 7.482, 22.975], [7.498, 0.38, 25.277], [0.665, 8.729, 20.899], [8.609, 5.63, 24.99], [6.123, 7.373, 26.739], [10.35, 5.982, 23.018], [7.495, 3.88, 25.271], [3.814, 2.304, 22.834], [4.83, 2.127, 26.376], [8.096, 6.369, 13.826], [6.084, 2.133, 24.793], [3.039, 9.066, 21.804], [0.874, 7.379, 26.753], [6.085, 9.123, 24.786], [2.246, 3.876, 25.27], [2.247, 0.376, 25.272], [8.599, 10.045, 11.668], [7.022, 8.208, 15.26], [4.605, 2.414, 17.335], [8.891, 7.773, 20.188], [3.162, 5.438, 20.863], [2.66, 10.541, 13.728], [5.771, 9.883, 21.345], [5.534, 4.536, 16.783], [9.49, 6.412, 19.928], [10.266, 0.663, 19.267], [0.921, 3.095, 16.082], [8.993, 8.754, 13.833], [5.431, 5.332, 12.082], [0.475, 4.539, 16.314], [2.962, 7.798, 19.36], [6.969, 0.326, 21.568], [1.405, 8.488, 17.479], [9.145, 2.178, 21.263], [9.334, 3.062, 19.101], [1.04, 2.231, 17.319], [8.344, 7.486, 14.728], [1.413, 5.192, 13.448], [6.512, 3.314, 18.862], [10.033, 6.305, 18.502], [8.426, 10.042, 13.205], [4.165, 4.349, 18.821], [4.38, 1.478, 14.791], [10.039, 2.038, 19.944], [2.212, 3.034, 15.293], [10.272, 2.467, 15.142], [5.336, 3.597, 17.97], [2.364, 0.162, 19.224], [9.322, 7.363, 15.865], [2.494, 6.11, 14.14], [4.096, 4.354, 20.38], [3.477, 5.294, 14.913], [9.33, 1.193, 15.437], [5.519, 3.645, 14.061], [2.84, 7.721, 17.838], [3.596, 0.22, 14.972], [5.554, 4.728, 20.788], [10.181, 0.142, 16.104]]}, "run_times": ["melt and quench of 2 cells with the learned potential PET-MAD, 64 runs (186 atoms): 3,452 to 8,199 s each on 4 vCPUs (AMD EPYC, Intel Xeon).", "r²SCAN relaxation, 126 runs (186 atoms): 158 to 898 s each on 16 vCPUs (AMD EPYC, Intel Xeon).", "HSE06 single point, 4 runs (186 atoms): 742 to 1,096 s each on 16 vCPUs (AMD EPYC)."]}